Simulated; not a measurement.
{"formula": "KV3O6(SeO3)2", "space_group": "P6_3", "property": "refractive index and optical absorption", "method": {"name": "r²SCAN by independent particles, moved to HSE06's gap, without excitons, local fields, phonons or spin–orbit coupling", "program": "dft", "known_error": "In our tests on 54 crystals with direct gaps over 1.2 eV, it missed the refractive index measured below the gap by 3% on average, while Abbe numbers were about a quarter too high, and absorption near the edge was often only half the measured."}, "notes": ["The onsets share the error of HSE06's gap. In our tests on 35 oxides of early transition metals to which it gave over 4 eV, HSE06's gap was always wider than the measured one, mostly an edge of absorption, by 1.0 eV on average.", "The remaining notes are on the crystal's structure and ground state.", "In a chromate or an alkali metal's vanadate, the gap in r²SCAN can be too wide, as four were by 15 to 23% in our tests."], "caution": "The crystal's structure or ground state is in some doubt; see the notes after the results.", "structure": {"cell": {"a": 7.089, "c": 11.577}, "sites": [["K", "2b", "1/3", "2/3", -0.0445], ["V", "6c", 0.1225, 0.3336, 0.318], ["Se", "2a", 0, 0, 0.0982], ["Se", "2b", "1/3", "2/3", 0.5422], ["O", "6c", 0.0798, 0.5383, 0.2932], ["O", "6c", 0.1184, 0.8666, 0.1622], ["O", "6c", 0.1228, 0.8704, 0.8505], ["O", "6c", 0.198, 0.7825, 0.4795]], "relaxed_in": "r²SCAN", "starting_structure": "a measured one from the Crystallography Open Database"}, "values": {"refractive_index_at_long_wavelengths": 2.08, "electronic_permittivity": 4.35, "refractive_index_at_589_nm": 2.17, "refractive_index_at_589_nm_by_polarisation": {"across c": 2.26, "along c": 1.96}, "birefringence_at_long_wavelengths": 0.271, "birefringence_at_589_nm": 0.303, "abbe_number": 18, "onset_of_direct_absorption_at_1_per_μm_eV": 4.21, "onset_above_band_gap_eV": 0.12, "onset_of_direct_absorption_at_10_per_μm_eV": 4.5, "direct_absorption_at_589_nm_per_μm": 0, "efficiency_of_an_ideal_solar_cell_0.5_μm_thick_by_direct_absorption_percent": 0.0}, "ground_state": {"method": "r²SCAN", "program": "dft", "energy_above_hull_meV_per_atom": 0, "magnetic_order": "none"}, "notes_on_the_results": {"notes": ["Every transition is moved up by 1.20 eV, which makes the least direct gap 4.15 eV, as in HSE06. The band gap in HSE06 is 4.09 eV, and without phonons nothing is absorbed between the two.", "The transition across r²SCAN's least direct gap, at M, is weak: its Kane energy 2|p|²/m is 0.01 eV, as a mean over polarisations (0.00 across c and 0.04 along c). That is summed over the 2 transitions within about 0.03 eV of the lowest. The first transition at that point whose mean Kane energy is 1 eV or more lies 0.75 eV higher.", "Up to 11 eV, the mean ε₂, smoothed by 0.1 eV, has peaks of 8.1 at 5.2 eV, 4.6 at 7.4 eV and 3.9 at 9.3 eV.", "The remaining notes are on the crystal's structure and ground state.", "The crystal's relaxation moved far from the starting structure."]}, "run_times": {"this_property": ["HSE06 single point with band energies (36 atoms, 32 k-points, bands at 2 k-points): 76 s on 16 vCPUs (AMD EPYC).", "r²SCAN single point with independent-particle optics (36 atoms, 48 k-points, 290 bands, k·p interpolation between the k-points): 2.4 min on 4 vCPUs (AMD EPYC).", "r²SCAN single point with independent-particle optics (36 atoms, 48 k-points, 1 k-point for the optics, 87 empty bands): 45 s on 4 vCPUs (AMD EPYC).", "Together these used 33 vCPU-minutes."]}}